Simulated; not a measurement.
{"series": "A free film of polar orthorhombic (Pca2₁) HfO2 with (011) faces, at its crystal's own lattice, with 1 × (OH⁻ added on the polarisation's positive face and H⁺ added on its negative one) in the cell", "what_changes": "the thickness", "about": "These values are gathered from the members' own records, and the series may have further members that aren't given here. A pair of members is compared in the methods that have both. The methods disagree on it if two put it in opposite orders, each by more than any stated margin, and it's otherwise too close to tell if one is within that margin. Signs are counted likewise. A percentage is null where the mean size is within the margin. Agreement between methods doesn't show that they're right.", "quantities": [{"quantity": "the mean surface energy of its two faces, against free H2O at 0 K, in J/m²", "methods_and_checks": ["Single points, in VASP unless another code is named, on r²SCAN+rVV10 structures that the learned potential PET-MAD searched, at 0 K with static nuclei. One-shot HSE06 is HSE06's energy and levels on r²SCAN+rVV10's orbitals, without self-consistency. It hasn't been checked against measurements. A search with twice the effort, from another seed, found a lower form, by over 0.02 J/m², in 3 of 34 films with an ending or moved ions that keep their phase. The largest gain was 0.09 J/m², or 8% of their mean surface energy. The records give the forms so found, but a film with no such start may have missed as much."], "members": [{"member": "4 layers", "note": "The bare film that its change counts from is only metastable, 0.54 J/m² over one that has left the phase, in r²SCAN+rVV10.", "r²SCAN+rVV10": 1.36, "r²SCAN": 1.137, "PBEsol": 1.044, "LDA": 1.2, "one-shot HSE06": 1.025, "HSE06": 1.02}, {"member": "6 layers", "note": "The bare film that its change counts from is only metastable, 0.52 J/m² over one that has left the phase, in r²SCAN+rVV10.", "r²SCAN+rVV10": 1.476, "r²SCAN": 1.245, "PBEsol": 1.15, "LDA": 1.311, "one-shot HSE06": 1.137, "HSE06": 1.132}, {"member": "8 layers", "note": "The bare film that its change counts from is only metastable, 0.36 J/m² over one that has left the phase, in r²SCAN+rVV10.", "r²SCAN+rVV10": 1.474, "r²SCAN": 1.242, "PBEsol": 1.147, "LDA": 1.307, "one-shot HSE06": 1.133, "HSE06": 1.128}, {"member": "12 layers", "note": "The bare film that its change counts from is only metastable, 0.36 J/m² over one that has left the phase, in r²SCAN+rVV10.", "r²SCAN+rVV10": 1.478, "r²SCAN": 1.246, "PBEsol": 1.15, "LDA": 1.311, "one-shot HSE06": 1.137}], "agreement": {"margin": 0.02, "all methods": {"on_each_member's_sign": {"agree": 4, "disagree": 0}, "on_each_pair's_order": {"agree": 3, "disagree": 0, "too_close_to_tell": 3}}, "r²SCAN against r²SCAN+rVV10": {"on_each_member's_sign": {"agree": 4, "disagree": 0}, "on_each_pair's_order": {"agree": 3, "disagree": 0, "too_close_to_tell": 3}, "mean_difference": -0.229, "mean_absolute_difference_as_percent_of_the_mean_size": 15.9, "mean_absolute_difference_in_changes_between_members_as_percent_of_their_mean_size": 7.9}, "PBEsol against r²SCAN+rVV10": {"on_each_member's_sign": {"agree": 4, "disagree": 0}, "on_each_pair's_order": {"agree": 3, "disagree": 0, "too_close_to_tell": 3}, "mean_difference": -0.324, "mean_absolute_difference_as_percent_of_the_mean_size": 22.4, "mean_absolute_difference_in_changes_between_members_as_percent_of_their_mean_size": 10.4}, "LDA against r²SCAN+rVV10": {"on_each_member's_sign": {"agree": 4, "disagree": 0}, "on_each_pair's_order": {"agree": 3, "disagree": 0, "too_close_to_tell": 3}, "mean_difference": -0.165, "mean_absolute_difference_as_percent_of_the_mean_size": 11.4, "mean_absolute_difference_in_changes_between_members_as_percent_of_their_mean_size": 6.5}, "one-shot HSE06 against r²SCAN+rVV10": {"on_each_member's_sign": {"agree": 4, "disagree": 0}, "on_each_pair's_order": {"agree": 3, "disagree": 0, "too_close_to_tell": 3}, "mean_difference": -0.339, "mean_absolute_difference_as_percent_of_the_mean_size": 23.4, "mean_absolute_difference_in_changes_between_members_as_percent_of_their_mean_size": 5.6}, "HSE06 against r²SCAN+rVV10": {"on_each_member's_sign": {"agree": 3, "disagree": 0}, "on_each_pair's_order": {"agree": 2, "disagree": 0, "too_close_to_tell": 1}, "mean_difference": -0.343, "mean_absolute_difference_as_percent_of_the_mean_size": 23.9, "mean_absolute_difference_in_changes_between_members_as_percent_of_their_mean_size": 5.2}}}, {"quantity": "the film's energy over the compound's usual crystal, against free H2O at 0 K, in meV per cation", "methods_and_checks": ["Single points, in VASP unless another code is named, on r²SCAN+rVV10 structures that the learned potential PET-MAD searched, at 0 K with static nuclei. One-shot HSE06 is HSE06's energy and levels on r²SCAN+rVV10's orbitals, without self-consistency. It hasn't been checked against measurements. A search with twice the effort, from another seed, found a lower form, by over 0.02 J/m², in 3 of 34 films with an ending or moved ions that keep their phase. The largest gain was 0.09 J/m², or 8% of their mean surface energy. The records give the forms so found, but a film with no such start may have missed as much."], "members": [{"member": "4 layers", "note": "The bare film that its change counts from is only metastable, 0.54 J/m² over one that has left the phase, in r²SCAN+rVV10.", "r²SCAN+rVV10": 832.8, "r²SCAN": 720.5, "PBEsol": 665.0, "LDA": 743.9, "one-shot HSE06": 665.7, "HSE06": 663.4}, {"member": "6 layers", "note": "The bare film that its change counts from is only metastable, 0.52 J/m² over one that has left the phase, in r²SCAN+rVV10.", "r²SCAN+rVV10": 614.9, "r²SCAN": 542.9, "PBEsol": 504.5, "LDA": 555.2, "one-shot HSE06": 511.1, "HSE06": 509.8}, {"member": "8 layers", "note": "The bare film that its change counts from is only metastable, 0.36 J/m² over one that has left the phase, in r²SCAN+rVV10.", "r²SCAN+rVV10": 471.8, "r²SCAN": 421.6, "PBEsol": 392.3, "LDA": 427.3, "one-shot HSE06": 400.0, "HSE06": 399.2}, {"member": "12 layers", "note": "The bare film that its change counts from is only metastable, 0.36 J/m² over one that has left the phase, in r²SCAN+rVV10.", "r²SCAN+rVV10": 330.3, "r²SCAN": 302.3, "PBEsol": 282.1, "LDA": 301.8, "one-shot HSE06": 291.6}], "agreement": {"margin": 3.0, "all methods": {"on_each_member's_sign": {"agree": 4, "disagree": 0}, "on_each_pair's_order": {"agree": 6, "disagree": 0}}, "r²SCAN against r²SCAN+rVV10": {"on_each_member's_sign": {"agree": 4, "disagree": 0}, "on_each_pair's_order": {"agree": 6, "disagree": 0}, "mean_difference": -65.6, "mean_absolute_difference_as_percent_of_the_mean_size": 11.7, "mean_absolute_difference_in_changes_between_members_as_percent_of_their_mean_size": 16.6}, "PBEsol against r²SCAN+rVV10": {"on_each_member's_sign": {"agree": 4, "disagree": 0}, "on_each_pair's_order": {"agree": 6, "disagree": 0}, "mean_difference": -101.0, "mean_absolute_difference_as_percent_of_the_mean_size": 18.0, "mean_absolute_difference_in_changes_between_members_as_percent_of_their_mean_size": 23.6}, "LDA against r²SCAN+rVV10": {"on_each_member's_sign": {"agree": 4, "disagree": 0}, "on_each_pair's_order": {"agree": 6, "disagree": 0}, "mean_difference": -55.4, "mean_absolute_difference_as_percent_of_the_mean_size": 9.8, "mean_absolute_difference_in_changes_between_members_as_percent_of_their_mean_size": 11.9}, "one-shot HSE06 against r²SCAN+rVV10": {"on_each_member's_sign": {"agree": 4, "disagree": 0}, "on_each_pair's_order": {"agree": 6, "disagree": 0}, "mean_difference": -95.3, "mean_absolute_difference_as_percent_of_the_mean_size": 17.0, "mean_absolute_difference_in_changes_between_members_as_percent_of_their_mean_size": 25.3}, "HSE06 against r²SCAN+rVV10": {"on_each_member's_sign": {"agree": 3, "disagree": 0}, "on_each_pair's_order": {"agree": 3, "disagree": 0}, "mean_difference": -116.0, "mean_absolute_difference_as_percent_of_the_mean_size": 18.1, "mean_absolute_difference_in_changes_between_members_as_percent_of_their_mean_size": 26.8}}}, {"quantity": "the film's gap, in eV", "methods_and_checks": ["Single points, in VASP unless another code is named, on r²SCAN+rVV10 structures that the learned potential PET-MAD searched, at 0 K with static nuclei. One-shot HSE06 is HSE06's energy and levels on r²SCAN+rVV10's orbitals, without self-consistency. The crystals' ionisation energies in HSE06, one-shot or self-consistent, against 9 from photoemission on oxides and GaN: 7% off on average (our mark is 10%), and 3 are too large in size; the changes between them are 71% off (mark 50%), and 24 of 27 go the right way. This missed our marks. A search with twice the effort, from another seed, found a lower form, by over 0.02 J/m², in 3 of 34 films with an ending or moved ions that keep their phase. The largest gain was 0.09 J/m², or 8% of their mean surface energy. The records give the forms so found, but a film with no such start may have missed as much. With hydrogen on the faces, the levels depend on which of several nearly tied arrangements is lowest. In 33 of our first 94 watered films with several forms, those within 0.1 eV of each other differed by over 0.5 eV in the vacuum's step, and by up to 1.9 eV, or 30% of an ionisation energy. One-shot gaps are wider than self-consistent ones by 10% in TiO2, 32% in CeO2, and within 5% of them in our other compounds that had both."], "members": [{"member": "4 layers", "note": "The bare film that its change counts from is only metastable, 0.54 J/m² over one that has left the phase, in r²SCAN+rVV10.", "r²SCAN+rVV10": 4.35, "one-shot HSE06": 5.37, "HSE06": 5.22}, {"member": "6 layers", "note": "The bare film that its change counts from is only metastable, 0.52 J/m² over one that has left the phase, in r²SCAN+rVV10.", "r²SCAN+rVV10": 4.19, "one-shot HSE06": 5.3, "HSE06": 5.08}, {"member": "8 layers", "note": "The bare film that its change counts from is only metastable, 0.36 J/m² over one that has left the phase, in r²SCAN+rVV10.", "r²SCAN+rVV10": 4.07, "one-shot HSE06": 5.16, "HSE06": 4.92}, {"member": "12 layers", "note": "The bare film that its change counts from is only metastable, 0.36 J/m² over one that has left the phase, in r²SCAN+rVV10.", "r²SCAN+rVV10": 3.91, "one-shot HSE06": 5.0}], "agreement": {"margin": 0.05, "all methods": {"on_each_member's_sign": {"agree": 4, "disagree": 0}, "on_each_pair's_order": {"agree": 6, "disagree": 0}}, "one-shot HSE06 against r²SCAN+rVV10": {"on_each_member's_sign": {"agree": 4, "disagree": 0}, "on_each_pair's_order": {"agree": 6, "disagree": 0}, "mean_difference": 1.08, "mean_absolute_difference_as_percent_of_the_mean_size": 26.1, "mean_absolute_difference_in_changes_between_members_as_percent_of_their_mean_size": 18.7}, "HSE06 against r²SCAN+rVV10": {"on_each_member's_sign": {"agree": 3, "disagree": 0}, "on_each_pair's_order": {"agree": 3, "disagree": 0}, "mean_difference": 0.87, "mean_absolute_difference_as_percent_of_the_mean_size": 20.7, "mean_absolute_difference_in_changes_between_members_as_percent_of_their_mean_size": 14.3}}}, {"quantity": "the crystal's ionisation energy through the film's faces, as their mean, in eV", "methods_and_checks": ["Single points, in VASP unless another code is named, on r²SCAN+rVV10 structures that the learned potential PET-MAD searched, at 0 K with static nuclei. One-shot HSE06 is HSE06's energy and levels on r²SCAN+rVV10's orbitals, without self-consistency. The crystals' ionisation energies in HSE06, one-shot or self-consistent, against 9 from photoemission on oxides and GaN: 7% off on average (our mark is 10%), and 3 are too large in size; the changes between them are 71% off (mark 50%), and 24 of 27 go the right way. This missed our marks. A search with twice the effort, from another seed, found a lower form, by over 0.02 J/m², in 3 of 34 films with an ending or moved ions that keep their phase. The largest gain was 0.09 J/m², or 8% of their mean surface energy. The records give the forms so found, but a film with no such start may have missed as much. With hydrogen on the faces, the levels depend on which of several nearly tied arrangements is lowest. In 33 of our first 94 watered films with several forms, those within 0.1 eV of each other differed by over 0.5 eV in the vacuum's step, and by up to 1.9 eV, or 30% of an ionisation energy. One-shot gaps are wider than self-consistent ones by 10% in TiO2, 32% in CeO2, and within 5% of them in our other compounds that had both."], "members": [{"member": "4 layers", "note": "The bare film that its change counts from is only metastable, 0.54 J/m² over one that has left the phase, in r²SCAN+rVV10.", "r²SCAN+rVV10": 6.78, "one-shot HSE06": 7.53, "HSE06": 7.53}, {"member": "6 layers", "note": "The bare film that its change counts from is only metastable, 0.52 J/m² over one that has left the phase, in r²SCAN+rVV10.", "r²SCAN+rVV10": 6.86, "one-shot HSE06": 7.61, "HSE06": 7.61}, {"member": "8 layers", "note": "The bare film that its change counts from is only metastable, 0.36 J/m² over one that has left the phase, in r²SCAN+rVV10.", "r²SCAN+rVV10": 6.84, "one-shot HSE06": 7.59, "HSE06": 7.59}, {"member": "12 layers", "note": "The bare film that its change counts from is only metastable, 0.36 J/m² over one that has left the phase, in r²SCAN+rVV10.", "r²SCAN+rVV10": 6.83, "one-shot HSE06": 7.59}], "agreement": {"margin": 0.05, "all methods": {"on_each_member's_sign": {"agree": 4, "disagree": 0}, "on_each_pair's_order": {"agree": 2, "disagree": 0, "too_close_to_tell": 4}}, "one-shot HSE06 against r²SCAN+rVV10": {"on_each_member's_sign": {"agree": 4, "disagree": 0}, "on_each_pair's_order": {"agree": 2, "disagree": 0, "too_close_to_tell": 4}, "mean_difference": 0.752, "mean_absolute_difference_as_percent_of_the_mean_size": 11.0, "mean_absolute_difference_in_changes_between_members_as_percent_of_their_mean_size": null}, "HSE06 against r²SCAN+rVV10": {"on_each_member's_sign": {"agree": 3, "disagree": 0}, "on_each_pair's_order": {"agree": 2, "disagree": 0, "too_close_to_tell": 1}, "mean_difference": 0.75, "mean_absolute_difference_as_percent_of_the_mean_size": 11.0, "mean_absolute_difference_in_changes_between_members_as_percent_of_their_mean_size": 0.0}}}, {"quantity": "the energy of the change from the bare film, against free H2O at 0 K, in eV for each pair of charges", "methods_and_checks": ["Single points, in VASP unless another code is named, on r²SCAN+rVV10 structures that the learned potential PET-MAD searched, at 0 K with static nuclei. One-shot HSE06 is HSE06's energy and levels on r²SCAN+rVV10's orbitals, without self-consistency. It hasn't been checked against measurements. A search with twice the effort, from another seed, found a lower form, by over 0.02 J/m², in 3 of 34 films with an ending or moved ions that keep their phase. The largest gain was 0.09 J/m², or 8% of their mean surface energy. The records give the forms so found, but a film with no such start may have missed as much."], "members": [{"member": "4 layers", "note": "The bare film that its change counts from is only metastable, 0.54 J/m² over one that has left the phase, in r²SCAN+rVV10.", "r²SCAN+rVV10": -3.549, "r²SCAN": -3.398, "PBEsol": -3.259, "LDA": -3.699, "one-shot HSE06": -3.217, "HSE06": -3.21}, {"member": "6 layers", "note": "The bare film that its change counts from is only metastable, 0.52 J/m² over one that has left the phase, in r²SCAN+rVV10.", "r²SCAN+rVV10": -3.487, "r²SCAN": -3.32, "PBEsol": -3.194, "LDA": -3.612, "one-shot HSE06": -3.084, "HSE06": -3.075}, {"member": "8 layers", "note": "The bare film that its change counts from is only metastable, 0.36 J/m² over one that has left the phase, in r²SCAN+rVV10.", "r²SCAN+rVV10": -3.163, "r²SCAN": -2.995, "PBEsol": -2.81, "LDA": -3.119, "one-shot HSE06": -2.773, "HSE06": -2.761}, {"member": "12 layers", "note": "The bare film that its change counts from is only metastable, 0.36 J/m² over one that has left the phase, in r²SCAN+rVV10.", "r²SCAN+rVV10": -3.894, "r²SCAN": -3.701, "PBEsol": -3.556, "LDA": -3.876, "one-shot HSE06": -3.414}], "agreement": {"margin": 0.03, "all methods": {"on_each_member's_sign": {"agree": 4, "disagree": 0}, "on_each_pair's_order": {"agree": 6, "disagree": 0}}, "r²SCAN against r²SCAN+rVV10": {"on_each_member's_sign": {"agree": 4, "disagree": 0}, "on_each_pair's_order": {"agree": 6, "disagree": 0}, "mean_difference": 0.17, "mean_absolute_difference_as_percent_of_the_mean_size": 4.8, "mean_absolute_difference_in_changes_between_members_as_percent_of_their_mean_size": 5.6}, "PBEsol against r²SCAN+rVV10": {"on_each_member's_sign": {"agree": 4, "disagree": 0}, "on_each_pair's_order": {"agree": 6, "disagree": 0}, "mean_difference": 0.319, "mean_absolute_difference_as_percent_of_the_mean_size": 9.0, "mean_absolute_difference_in_changes_between_members_as_percent_of_their_mean_size": 10.4}, "LDA against r²SCAN+rVV10": {"on_each_member's_sign": {"agree": 4, "disagree": 0}, "on_each_pair's_order": {"agree": 6, "disagree": 0}, "mean_difference": -0.0533, "mean_absolute_difference_as_percent_of_the_mean_size": 2.4, "mean_absolute_difference_in_changes_between_members_as_percent_of_their_mean_size": 32.2}, "one-shot HSE06 against r²SCAN+rVV10": {"on_each_member's_sign": {"agree": 4, "disagree": 0}, "on_each_pair's_order": {"agree": 6, "disagree": 0}, "mean_difference": 0.401, "mean_absolute_difference_as_percent_of_the_mean_size": 11.4, "mean_absolute_difference_in_changes_between_members_as_percent_of_their_mean_size": 20.3}, "HSE06 against r²SCAN+rVV10": {"on_each_member's_sign": {"agree": 3, "disagree": 0}, "on_each_pair's_order": {"agree": 3, "disagree": 0}, "mean_difference": 0.384, "mean_absolute_difference_as_percent_of_the_mean_size": 11.3, "mean_absolute_difference_in_changes_between_members_as_percent_of_their_mean_size": 18.9}}}, {"quantity": "the mean surface stress, in N/m", "methods_and_checks": ["Single points, in VASP unless another code is named, on r²SCAN+rVV10 structures that the learned potential PET-MAD searched, at 0 K with static nuclei. One-shot HSE06 is HSE06's energy and levels on r²SCAN+rVV10's orbitals, without self-consistency. It hasn't been checked against measurements. A search with twice the effort, from another seed, found a lower form, by over 0.02 J/m², in 3 of 34 films with an ending or moved ions that keep their phase. The largest gain was 0.09 J/m², or 8% of their mean surface energy. The records give the forms so found, but a film with no such start may have missed as much."], "members": [{"member": "4 layers", "note": "The bare film that its change counts from is only metastable, 0.54 J/m² over one that has left the phase, in r²SCAN+rVV10.", "r²SCAN+rVV10": 1.42}, {"member": "6 layers", "note": "The bare film that its change counts from is only metastable, 0.52 J/m² over one that has left the phase, in r²SCAN+rVV10.", "r²SCAN+rVV10": 1.89}, {"member": "8 layers", "note": "The bare film that its change counts from is only metastable, 0.36 J/m² over one that has left the phase, in r²SCAN+rVV10.", "r²SCAN+rVV10": 1.89}, {"member": "12 layers", "note": "The bare film that its change counts from is only metastable, 0.36 J/m² over one that has left the phase, in r²SCAN+rVV10.", "r²SCAN+rVV10": 2.02}]}, {"quantity": "the vacuum's level beside the polarisation's negative face, over that beside its positive one, in eV", "methods_and_checks": ["Single points, in VASP unless another code is named, on r²SCAN+rVV10 structures that the learned potential PET-MAD searched, at 0 K with static nuclei. One-shot HSE06 is HSE06's energy and levels on r²SCAN+rVV10's orbitals, without self-consistency. It hasn't been checked against measurements. A search with twice the effort, from another seed, found a lower form, by over 0.02 J/m², in 3 of 34 films with an ending or moved ions that keep their phase. The largest gain was 0.09 J/m², or 8% of their mean surface energy. The records give the forms so found, but a film with no such start may have missed as much. With hydrogen on the faces, the levels depend on which of several nearly tied arrangements is lowest. In 33 of our first 94 watered films with several forms, those within 0.1 eV of each other differed by over 0.5 eV in the vacuum's step, and by up to 1.9 eV, or 30% of an ionisation energy."], "members": [{"member": "4 layers", "note": "The bare film that its change counts from is only metastable, 0.54 J/m² over one that has left the phase, in r²SCAN+rVV10.", "r²SCAN+rVV10": -1.16, "r²SCAN": -1.18, "PBEsol": -1.04, "LDA": -0.99}, {"member": "6 layers", "note": "The bare film that its change counts from is only metastable, 0.52 J/m² over one that has left the phase, in r²SCAN+rVV10.", "r²SCAN+rVV10": -1.18, "r²SCAN": -1.19, "PBEsol": -1.05, "LDA": -0.99}, {"member": "8 layers", "note": "The bare film that its change counts from is only metastable, 0.36 J/m² over one that has left the phase, in r²SCAN+rVV10.", "r²SCAN+rVV10": -1.31, "r²SCAN": -1.33, "PBEsol": -1.17, "LDA": -1.11}, {"member": "12 layers", "note": "The bare film that its change counts from is only metastable, 0.36 J/m² over one that has left the phase, in r²SCAN+rVV10.", "r²SCAN+rVV10": -1.48, "r²SCAN": -1.5, "PBEsol": -1.31, "LDA": -1.24}], "agreement": {"margin": 0.05, "all methods": {"on_each_member's_sign": {"agree": 4, "disagree": 0}, "on_each_pair's_order": {"agree": 5, "disagree": 0, "too_close_to_tell": 1}}, "r²SCAN against r²SCAN+rVV10": {"on_each_member's_sign": {"agree": 4, "disagree": 0}, "on_each_pair's_order": {"agree": 5, "disagree": 0, "too_close_to_tell": 1}, "mean_difference": -0.0175, "mean_absolute_difference_as_percent_of_the_mean_size": 1.4, "mean_absolute_difference_in_changes_between_members_as_percent_of_their_mean_size": 2.8}, "PBEsol against r²SCAN+rVV10": {"on_each_member's_sign": {"agree": 4, "disagree": 0}, "on_each_pair's_order": {"agree": 5, "disagree": 0, "too_close_to_tell": 1}, "mean_difference": 0.14, "mean_absolute_difference_as_percent_of_the_mean_size": 10.9, "mean_absolute_difference_in_changes_between_members_as_percent_of_their_mean_size": 14.7}, "LDA against r²SCAN+rVV10": {"on_each_member's_sign": {"agree": 4, "disagree": 0}, "on_each_pair's_order": {"agree": 5, "disagree": 0, "too_close_to_tell": 1}, "mean_difference": 0.2, "mean_absolute_difference_as_percent_of_the_mean_size": 15.6, "mean_absolute_difference_in_changes_between_members_as_percent_of_their_mean_size": 20.2}}}, {"quantity": "the polar shift in the film's middle, as a percentage of the crystal's", "methods_and_checks": ["Single points, in VASP unless another code is named, on r²SCAN+rVV10 structures that the learned potential PET-MAD searched, at 0 K with static nuclei. One-shot HSE06 is HSE06's energy and levels on r²SCAN+rVV10's orbitals, without self-consistency. It hasn't been checked against measurements. A search with twice the effort, from another seed, found a lower form, by over 0.02 J/m², in 3 of 34 films with an ending or moved ions that keep their phase. The largest gain was 0.09 J/m², or 8% of their mean surface energy. The records give the forms so found, but a film with no such start may have missed as much. With hydrogen on the faces, the levels depend on which of several nearly tied arrangements is lowest. In 33 of our first 94 watered films with several forms, those within 0.1 eV of each other differed by over 0.5 eV in the vacuum's step, and by up to 1.9 eV, or 30% of an ionisation energy."], "members": [{"member": "4 layers", "note": "The bare film that its change counts from is only metastable, 0.54 J/m² over one that has left the phase, in r²SCAN+rVV10.", "r²SCAN+rVV10": 115.0}, {"member": "6 layers", "note": "The bare film that its change counts from is only metastable, 0.52 J/m² over one that has left the phase, in r²SCAN+rVV10.", "r²SCAN+rVV10": 109.0}, {"member": "8 layers", "note": "The bare film that its change counts from is only metastable, 0.36 J/m² over one that has left the phase, in r²SCAN+rVV10.", "r²SCAN+rVV10": 106.0}, {"member": "12 layers", "note": "The bare film that its change counts from is only metastable, 0.36 J/m² over one that has left the phase, in r²SCAN+rVV10.", "r²SCAN+rVV10": 103.0}]}]}